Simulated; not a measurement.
{"subject": "A step of wet etching: the Si–Si bond of Si(SiH₃)₂(OH)–SiH₃, attacked in water by OH⁻, with 2 further water molecules", "context": "The cluster is a free molecule that stands for one site of silicon, with no lattice to hold it. The etchant is met in TMAH, KOH and ammonia baths. Clusters and etchants are crossed systematically, so this needn't be a workable etch, and one step's rate isn't a film's etch rate.", "cluster_smiles": "O[Si:1]([SiH3])([SiH3])[SiH3:2]", "etchant_smiles": "[OH-:3]", "numbered_atoms": "1 is the centre, 2 leaves it, and 3 or an atom like it attacks. Protons on N, O, S and halogens are free to move, so the names are of the starting forms.", "total_charge": -1, "method": {"search": "A learned potential (OrbMol-v2), with a correction for the solvent that we fitted to DFT, searched at random for the complexes, intermediates and saddles, with protons passing directly or by way of the other molecules. It kept only paths on which the named etchant breaks the named bond, though a water may bind the centre too, and which leave the cluster's other bonds whole. So an attack by another of the molecules, on another bond or on a capping group may be faster. Most of that search ran on a quicker network that we taught to copy the potential, which then refined the lowest. All structures are closed shells, so no path by way of radicals, or of the solid's own electrons and holes, was searched.", "structures_and_vibrations": "B3LYP-D4 in PySCF, in a C-PCM continuum of water with SMD's radii (but at least 2 Å for metals), then converged the lowest candidates, followed each saddle downhill to both its ends by relaxations in short steps, and gave the vibrations, by differences of its forces. Its basis is def2-SVP on H to F, and def2-TZVP on heavier atoms without the main groups' f functions, with diffuse functions on N, chalcogens and halogens. Every structure, vibration and energy here is from DFT or beyond. ", "energies": "Final energies are single points by PySCF, in the def2-TZVPD basis with density fitting, in SMD's continuum of water at 25 °C, with SMD18's radii for Br and I and at least 2 Å for each metal. Elements past Kr have def2's scalar-relativistic core potentials, and there is no other relativity, no spin–orbit coupling and no counterpoise correction. The second continuum is C-PCM, with 1.2 times the van der Waals radii (1.32 Å for H, and at least 2.4 Å for metals) and no surface tensions. The values in a vacuum are on the same structures. There most ions with two or more negative charges don't bind their last electrons, which only the basis holds in. CCSD(T) is a composite estimate of its basis limit in a vacuum, with ωB97M-V's solvation energy added: Hartree–Fock in quadruple zeta, MP2's correlation extrapolated from triple and quadruple zeta (both by PySCF), and Psi4's DLPNO-CCSD(T) less its local MP2 in triple zeta, with its normal cut-offs, but for a tight one on pairs and looser ones on triples. The bases are jun-cc-pV(n+d)Z for H, B to F and Al to Cl, cc-pwCVnZ for the d block, and aug-cc-pwCVnZ less its highest diffuse shell for the heavier p block, with core potentials from Cu on. The d block's outer cores and the heavier p block's d shells are correlated, and other cores are frozen. On 14 small reactions of ours, the local approximation was 0.014 eV (0.6% of their mean size) from canonical CCSD(T) on average, and at most 0.04 eV (3%), and bound every complex a little too weakly.", "charges_and_bond_orders": "Charges, Wiberg's bond orders (both in intrinsic atomic orbitals) and frontier levels are ωB97M-V's in SMD. Atoms are numbered by their lines in that point's own structure, and angles are in degrees.", "free_energies": "A free energy adds to each method's energy the zero-point and thermal terms of a rigid rotor and harmonic oscillator, with Grimme's free-rotor entropy for soft modes, at 1 mol/L. Each state is the lowest arrangement that was found for it, with no symmetry number or entropy of conformers, so values are for one bond. Changes of conformer and of hydrogen bonds, the moves of protons away from an intermediate's centre or within the reactants' and products' complexes, and a metal's uptake of water are all taken to be fast.", "barriers_and_rates": "The barrier is the largest rise in free energy along the path, from the separate reactants, their complex, or any intermediate that is reached before that rise's top. B3LYP-D4, with estimated thermal terms, judges which minima off the path are so reached. But where such a minimum seemed deep enough to raise the barrier, and its way in lay within about 30 kJ/mol of that top, ωB97M-V at 25 °C settles it for all methods. Every method's barrier is along the path that is lowest by ωB97M-V, which needn't be its own lowest. Rates are Eyring's, with no tunnelling or recrossing. The continuum is that of pure water at 25 °C at every temperature, which is a rough stand-in for a hot or concentrated bath, and its own entropy is counted in the energy. Bringing molecules together costs a gas's entropy here, so a barrier from the separate reactants probably grows too fast with temperature, by roughly 15 kJ/mol in 100 K, and these rates give no reliable activation energy."}, "known_errors": "These calculations missed their check against measurements, in every method. On 31 measured rates of molecules in water, ωB97M-V's barriers are 13 kJ/mol (17%) off on average, which is over a hundredfold in rate. It orders 49 of 53 clearly different pairs of molecules' rates rightly, but its differences are about as far off as the measured ones are large. Against 19 etch rates of Si, Ge and their compounds, each taken as one site's barrier, it's 27 kJ/mol (30%) off, and orders only 16 of 21 clear pairs rightly, so it doesn't predict selectivities. Its 22 activation energies are 30 kJ/mol (51%) too low on average. No molecule tested an oxidation, fluoride's attack on Si, or any bond of Si or Ge but Si–O, and nothing tested HfO₂, ZrO₂, a low-k film or any III–V compound but AlN. For Si–Si and Si–H bonds, ωB97M-V's barriers are 4 kJ/mol (5%) off on average against five etch rates of silicon, in baths with no oxidant. Water's own path also runs in such a bath, so a barrier above water's doesn't mean that this etchant slows the step. In our own tests, three new searches in place of the one, with an earlier and less thorough way of following them up, moved 102 barriers by 4 kJ/mol (6%) on average, 13 of them by over 10, and by at most 26. Converging and vibrating the structures again in a triple-zeta basis on every atom moved 21 smaller cases' barriers by 1.2 kJ/mol (1.4%) on average, and by at most 4. The forces leave out the grid's response. Adding it, on a finer grid, moved 34 structures' free energies by 0.3 kJ/mol on average (0.4% of a typical barrier), and by at most 3.", "separate_reactants": {"about": "The zero of every level is the cluster alone at 1 mol/L, and the etchant together with its waters at 1 mol/L, each in the continuum.", "cluster": {"centre": "Si2", "centre's_charge": 0.52, "centre's_neighbours": [{"atoms": "Si2–Si5", "group": "SiH₃, which leaves", "length_ang": 2.355, "bond_order": 0.95, "charge": 0.36}, {"atoms": "Si2–O1", "group": "OH", "length_ang": 1.682, "bond_order": 0.74, "charge": -0.9, "hydrogen_bonds_accepted": 0, "angle_from_the_leaving_atom": 111}, {"atoms": "Si2–Si3", "group": "SiH₃", "length_ang": 2.348, "bond_order": 0.97, "charge": 0.39, "angle_from_the_leaving_atom": 110}, {"atoms": "Si2–Si4", "group": "SiH₃", "length_ang": 2.355, "bond_order": 0.95, "charge": 0.36, "angle_from_the_leaving_atom": 109}], "highest_filled_eV": -9.275, "lowest_empty_eV": 0.667}, "etchant_with_its_waters": {"molecules": "OH⁻ + 2 H₂O", "highest_filled_eV": -9.597}}, "mechanism": "associative: the centre takes a new group, and the bond breaks afterwards", "lowest_path_found": [{"point": "the reactants' complex", "molecules": "Si₄H₉O⁻ + 3 H₂O", "free_energy_at_25_C_kJ_per_mol": {"ωB97M-V": -29.5, "PBE0-D3(BJ)": -31.4, "r²SCAN-D4": -34.8, "LC-ωPBE-D3(BJ)": -27.4, "CCSD(T)": -33.7, "ωB97M-V in C-PCM": -37.0}, "energy_without_thermal_terms_by_ωB97M-V_kJ_per_mol": -80.7, "centre": "Si2", "centre's_charge": 0.57, "centre's_neighbours": [{"atoms": "Si2–Si5", "group": "SiH₃, which leaves", "length_ang": 2.361, "bond_order": 0.93, "charge": 0.31}, {"atoms": "Si2–O1", "group": "O", "length_ang": 1.622, "bond_order": 0.89, "charge": -1.02, "hydrogen_bonds_accepted": 3, "angle_from_the_leaving_atom": 113}, {"atoms": "Si2–Si3", "group": "SiH₃", "length_ang": 2.362, "bond_order": 0.93, "charge": 0.31, "angle_from_the_leaving_atom": 106}, {"atoms": "Si2–Si4", "group": "SiH₃", "length_ang": 2.362, "bond_order": 0.93, "charge": 0.31, "angle_from_the_leaving_atom": 106}]}, {"point": "saddle 1", "what": "Between the two ends of its descents, Si2–O6 forms and H9 moves from O6 to O1.", "unstable_mode_per_cm": "76i", "that_mode_mostly_changes": ["Si2–O6"], "free_energy_at_25_C_kJ_per_mol": {"ωB97M-V": 25.0, "PBE0-D3(BJ)": 30.9, "r²SCAN-D4": 25.2, "LC-ωPBE-D3(BJ)": 31.7, "CCSD(T)": 30.3, "ωB97M-V in C-PCM": 17.6}, "energy_without_thermal_terms_by_ωB97M-V_kJ_per_mol": -36.5, "centre": "Si2", "centre's_charge": 0.58, "centre's_neighbours": [{"atoms": "Si2–Si5", "group": "SiH₃, which leaves", "length_ang": 2.344, "bond_order": 0.94, "charge": 0.35}, {"atoms": "Si2–O1", "group": "OH", "length_ang": 1.684, "bond_order": 0.72, "charge": -0.9, "hydrogen_bonds_accepted": 0, "angle_from_the_leaving_atom": 116}, {"atoms": "Si2–Si3", "group": "SiH₃", "length_ang": 2.343, "bond_order": 0.95, "charge": 0.35, "angle_from_the_leaving_atom": 112}, {"atoms": "Si2–Si4", "group": "SiH₃", "length_ang": 2.37, "bond_order": 0.91, "charge": 0.31, "angle_from_the_leaving_atom": 105}, {"atoms": "Si2–O6", "group": "OH", "length_ang": 2.51, "bond_order": 0.12, "charge": -0.92, "hydrogen_bonds_accepted": 2, "angle_from_the_leaving_atom": 78}]}, {"point": "intermediate 1", "what": "an adduct", "molecules": "Si₄H₁₁O₂⁻ + 2 H₂O", "free_energy_at_25_C_kJ_per_mol": {"ωB97M-V": 1.6, "PBE0-D3(BJ)": 8.4, "r²SCAN-D4": 6.4, "LC-ωPBE-D3(BJ)": 18.6, "CCSD(T)": 8.8, "ωB97M-V in C-PCM": -10.6}, "energy_without_thermal_terms_by_ωB97M-V_kJ_per_mol": -66.8, "centre": "Si2", "centre's_charge": 0.88, "centre's_neighbours": [{"atoms": "Si2–Si5", "group": "SiH₃, which leaves", "length_ang": 2.826, "bond_order": 0.48, "charge": -0.05}, {"atoms": "Si2–O1", "group": "OH", "length_ang": 1.708, "bond_order": 0.67, "charge": -0.88, "hydrogen_bonds_accepted": 1, "angle_from_the_leaving_atom": 85}, {"atoms": "Si2–Si3", "group": "SiH₃", "length_ang": 2.334, "bond_order": 0.94, "charge": 0.31, "angle_from_the_leaving_atom": 81}, {"atoms": "Si2–Si4", "group": "SiH₃", "length_ang": 2.338, "bond_order": 0.93, "charge": 0.32, "angle_from_the_leaving_atom": 82}, {"atoms": "Si2–O6", "group": "OH", "length_ang": 1.754, "bond_order": 0.55, "charge": -0.9, "hydrogen_bonds_accepted": 1, "angle_from_the_leaving_atom": 176}]}, {"point": "saddle 2", "what": "Between the two ends of its descents, Si2–Si5 breaks.", "unstable_mode_per_cm": "40i", "that_mode_mostly_changes": ["Si2–Si5"], "free_energy_at_25_C_kJ_per_mol": {"ωB97M-V": 15.2, "PBE0-D3(BJ)": 22.6, "r²SCAN-D4": 20.8, "LC-ωPBE-D3(BJ)": 33.3, "CCSD(T)": 22.0, "ωB97M-V in C-PCM": 6.1}, "energy_without_thermal_terms_by_ωB97M-V_kJ_per_mol": -39.8, "centre": "Si2", "centre's_charge": 0.95, "centre's_neighbours": [{"atoms": "Si2–Si5", "group": "SiH₃, which leaves", "length_ang": 2.812, "bond_order": 0.45, "charge": -0.07}, {"atoms": "Si2–O1", "group": "OH", "length_ang": 1.711, "bond_order": 0.64, "charge": -0.85, "hydrogen_bonds_accepted": 2, "angle_from_the_leaving_atom": 87}, {"atoms": "Si2–Si3", "group": "SiH₃", "length_ang": 2.35, "bond_order": 0.91, "charge": 0.3, "angle_from_the_leaving_atom": 82}, {"atoms": "Si2–Si4", "group": "SiH₃", "length_ang": 2.403, "bond_order": 0.79, "charge": 0.23, "angle_from_the_leaving_atom": 179}, {"atoms": "Si2–O6", "group": "OH", "length_ang": 1.69, "bond_order": 0.7, "charge": -0.9, "hydrogen_bonds_accepted": 0, "angle_from_the_leaving_atom": 87}]}, {"point": "intermediate 2", "what": "an intermediate with the bond broken and a new group on the centre", "molecules": "Si₃H₈O₂ + SiH₃⁻ + 2 H₂O", "free_energy_at_25_C_kJ_per_mol": {"ωB97M-V": -9.6, "PBE0-D3(BJ)": -0.4, "r²SCAN-D4": -6.6, "LC-ωPBE-D3(BJ)": 12.5, "CCSD(T)": -2.2, "ωB97M-V in C-PCM": -25.4}, "energy_without_thermal_terms_by_ωB97M-V_kJ_per_mol": -67.8, "centre": "Si2", "centre's_charge": 1.04, "centre's_neighbours": [{"atoms": "Si2–Si5", "group": "SiH₃, which leaves", "length_ang": 4.079, "bond_order": 0, "charge": -0.25}, {"atoms": "Si2–O1", "group": "OH", "length_ang": 1.659, "bond_order": 0.76, "charge": -0.93, "hydrogen_bonds_accepted": 0, "angle_from_the_leaving_atom": 102}, {"atoms": "Si2–Si3", "group": "SiH₃", "length_ang": 2.354, "bond_order": 0.94, "charge": 0.33, "angle_from_the_leaving_atom": 69}, {"atoms": "Si2–Si4", "group": "SiH₃", "length_ang": 2.353, "bond_order": 0.93, "charge": 0.32, "angle_from_the_leaving_atom": 145}, {"atoms": "Si2–O6", "group": "OH", "length_ang": 1.661, "bond_order": 0.76, "charge": -0.9, "hydrogen_bonds_accepted": 1, "angle_from_the_leaving_atom": 48}]}, {"point": "saddle 3", "what": "Between the two ends of its descents, H19 moves from O6 to Si5.", "unstable_mode_per_cm": "1057i", "that_mode_mostly_changes": ["O6–H19", "Si5–H19"], "free_energy_at_25_C_kJ_per_mol": {"ωB97M-V": -5.9, "PBE0-D3(BJ)": -1.1, "r²SCAN-D4": -13.2, "LC-ωPBE-D3(BJ)": 12.6, "CCSD(T)": 1.2, "ωB97M-V in C-PCM": -20.7}, "energy_without_thermal_terms_by_ωB97M-V_kJ_per_mol": -55.6, "centre": "Si2", "centre's_charge": 1.06, "centre's_neighbours": [{"atoms": "Si2–Si5", "group": "SiH₃, which leaves", "length_ang": 3.997, "bond_order": 0, "charge": -0.04}, {"atoms": "Si2–O1", "group": "OH", "length_ang": 1.666, "bond_order": 0.74, "charge": -0.94, "hydrogen_bonds_accepted": 0, "angle_from_the_leaving_atom": 105}, {"atoms": "Si2–Si3", "group": "SiH₃", "length_ang": 2.359, "bond_order": 0.93, "charge": 0.31, "angle_from_the_leaving_atom": 71}, {"atoms": "Si2–Si4", "group": "SiH₃", "length_ang": 2.356, "bond_order": 0.92, "charge": 0.3, "angle_from_the_leaving_atom": 143}, {"atoms": "Si2–O6", "group": "OH", "length_ang": 1.638, "bond_order": 0.83, "charge": -0.96, "hydrogen_bonds_accepted": 1, "angle_from_the_leaving_atom": 45}], "other_changing_bonds": [{"atoms": "Si5–H19", "length_ang": 1.877, "bond_order": 0.5}, {"atoms": "O6–H19", "length_ang": 1.201, "bond_order": 0.42}]}, {"point": "the products' complex", "molecules": "Si₃H₇O₂⁻ + SiH₄ + 2 H₂O", "free_energy_at_25_C_kJ_per_mol": {"ωB97M-V": -107.3, "PBE0-D3(BJ)": -83.4, "r²SCAN-D4": -98.0, "LC-ωPBE-D3(BJ)": -91.9, "CCSD(T)": -103.0, "ωB97M-V in C-PCM": -111.3}, "energy_without_thermal_terms_by_ωB97M-V_kJ_per_mol": -156.1, "centre": "Si2", "centre's_charge": 1.1, "centre's_neighbours": [{"atoms": "Si2–Si5", "group": "SiH₄, which leaves", "length_ang": 4.115, "bond_order": 0, "charge": 0.57}, {"atoms": "Si2–O1", "group": "OH", "length_ang": 1.689, "bond_order": 0.69, "charge": -0.92, "hydrogen_bonds_accepted": 0}, {"atoms": "Si2–Si3", "group": "SiH₃", "length_ang": 2.368, "bond_order": 0.9, "charge": 0.27}, {"atoms": "Si2–Si4", "group": "SiH₃", "length_ang": 2.371, "bond_order": 0.89, "charge": 0.26}, {"atoms": "Si2–O6", "group": "O", "length_ang": 1.597, "bond_order": 0.97, "charge": -1.05, "hydrogen_bonds_accepted": 2}]}], "barrier": {"at_25_C_kJ_per_mol": {"ωB97M-V": 54.5, "PBE0-D3(BJ)": 62.4, "r²SCAN-D4": 60.0, "LC-ωPBE-D3(BJ)": 60.6, "CCSD(T)": 64.0, "ωB97M-V in C-PCM": 54.6}, "range_over_the_methods_kJ_per_mol": 9.5, "that_range_as_percent_of_ωB97M-V's_barrier": 17, "by_ωB97M-V_it_runs": "from the reactants' complex to saddle 1", "its_parts_by_ωB97M-V_kJ_per_mol": {"energy_in_a_vacuum": 26.9, "the_continuum": 17.3, "zero_point_energy": 1.1, "thermal_enthalpy": -5.6, "minus_T_times_entropy": 14.9}, "the_same_rise_by_the_structures'_B3LYP-D4_kJ_per_mol": 70.1}, "rates": [{"celsius": 25, "barrier_by_ωB97M-V_kJ_per_mol": 54.5, "log10_of_the_rate_per_second_with_1_mol_per_L_of_etchant": {"ωB97M-V": 3.2, "PBE0-D3(BJ)": 1.9, "r²SCAN-D4": 2.3, "LC-ωPBE-D3(BJ)": 2.2, "CCSD(T)": 1.6, "ωB97M-V in C-PCM": 3.2}, "log10_of_the_dilute_rate_constant_from_the_separate_reactants_by_ωB97M-V_L_per_mol_s": 8.4}, {"celsius": 80, "barrier_by_ωB97M-V_kJ_per_mol": 56.3, "log10_of_the_rate_per_second_with_1_mol_per_L_of_etchant": {"ωB97M-V": 4.5, "PBE0-D3(BJ)": 3.4, "r²SCAN-D4": 3.7, "LC-ωPBE-D3(BJ)": 3.8, "CCSD(T)": 3.1, "ωB97M-V in C-PCM": 4.5}}], "net_reaction": {"about": "That bond's reaction with the neutral reagent, between separate molecules in the continuum with no explicit water, each at 1 mol/L but for water, which is pure. Against eight measured equilibria, ωB97M-V's net reactions are 28 kJ/mol (109%) too favourable for the four in which HF replaces a borate's OH, and 6 (47%) off on average for the rest.", "smiles": "O + O[Si]([SiH3])([SiH3])[SiH3] >> O[Si](O)([SiH3])[SiH3] + [SiH4]", "free_energy_at_25_C_kJ_per_mol": {"ωB97M-V": -99.7, "PBE0-D3(BJ)": -76.8, "r²SCAN-D4": -91.1, "LC-ωPBE-D3(BJ)": -84.8, "CCSD(T)": -93.1, "ωB97M-V in C-PCM": -104.0}, "energy_without_thermal_terms_by_ωB97M-V_kJ_per_mol": -84.3}, "other_saddles_or_held_points": {"about": "These are the structures' own B3LYP-D4 energies, with no thermal terms, above the reactants' complex. None is on the paths above.", "list": [{"between": ["the reactants' complex", "intermediate 2"], "is_a_saddle": true, "energy_kJ_per_mol": 106.8, "changing_bonds_ang": ["Si–Si 2.37", "Si–O 2.65", "O–H 1.23", "O–H 1.20"]}]}, "starts_in_the_search": 9926, "series": ["Si–SiH₃, with OH or SiH₃ on the centre, in which what changes is the number of SiH₃ groups on the centre", "Si(OH)–SiH₃, with SiH₃ or GeH₃ on the centre, in which what changes is the number of GeH₃ groups on the centre", "M(OH) with three M′H₃ groups, one of which leaves, in which what changes is the elements M and M′", "Si(SiH₃)(OH)R–SiH₃, in which what changes is the group R on the centre", "Si(SiH₃)₂(OH)–SiH₃ with each etchant"], "structures_ang": {"the separate cluster": ["O 1.769 0.957 -0.796", "Si 0.400 0.199 -0.180", "Si 0.738 -2.098 -0.523", "Si 0.139 0.630 2.121", "Si -1.545 0.896 -1.312", "H 1.812 1.925 -0.749", "H 1.955 -2.570 0.191", "H -0.440 -2.839 0.001", "H 0.890 -2.403 -1.970", "H 1.317 0.153 2.893", "H -0.026 2.088 2.373", "H -1.073 -0.075 2.619", "H -1.761 2.358 -1.143", "H -2.724 0.178 -0.758", "H -1.449 0.602 -2.767"], "the reactants' complex": ["O -0.974 0.017 0.507", "Si 0.519 -0.028 -0.123", "Si 1.598 2.072 -0.094", "Si 0.548 -0.727 -2.378", "Si 1.960 -1.509 1.021", "O -2.983 -0.637 -1.092", "O -1.848 2.355 1.392", "O -1.486 -1.580 2.556", "H -2.223 -0.374 -0.493", "H 2.953 1.974 -0.708", "H 1.776 2.596 1.290", "H 0.838 3.101 -0.860", "H 1.941 -0.723 -2.912", "H -0.264 0.168 -3.251", "H 0.014 -2.108 -2.547", "H 3.307 -1.528 0.383", "H 1.445 -2.909 1.011", "H 2.150 -1.120 2.448", "H -3.016 0.057 -1.765", "H -1.522 1.473 1.044", "H -1.984 2.896 0.601", "H -1.296 -0.986 1.770", "H -1.451 -2.478 2.198"], "saddle 1": ["O 1.066 1.073 0.834", "Si 0.842 -0.373 -0.001", "Si -0.356 -2.052 1.109", "Si 3.087 -1.134 -0.028", "Si 0.238 -0.193 -2.258", "O -1.462 0.612 0.150", "O -1.580 3.033 -0.816", "O -2.162 1.159 2.602", "H 0.217 1.533 0.946", "H -1.593 -2.445 0.381", "H -0.743 -1.600 2.474", "H 0.447 -3.300 1.287", "H 3.168 -2.443 -0.744", "H 4.026 -0.209 -0.731", "H 3.660 -1.361 1.333", "H 1.239 -0.826 -3.169", "H -1.071 -0.838 -2.551", "H 0.148 1.239 -2.656", "H -2.124 0.047 -0.272", "H -1.019 3.040 -1.604", "H -1.538 2.075 -0.478", "H -2.577 2.032 2.550", "H -1.913 0.933 1.643"], "intermediate 1": ["O 0.766 1.509 0.191", "Si 0.418 -0.061 -0.386", "Si -1.390 -1.292 0.428", "Si 1.154 -0.623 -2.533", "Si -1.641 1.194 -1.858", "O 1.647 -0.792 0.629", "O 1.188 -0.959 3.303", "O 0.201 1.667 2.962", "H 0.297 2.218 -0.272", "H -2.332 -0.428 1.193", "H -1.059 -2.439 1.334", "H -2.143 -1.860 -0.726", "H 0.145 -1.515 -3.171", "H 1.306 0.572 -3.412", "H 2.464 -1.348 -2.593", "H -3.032 1.305 -1.270", "H -1.965 0.747 -3.267", "H -1.321 2.661 -2.091", "H 2.533 -0.404 0.553", "H 0.522 -1.648 3.444", "H 1.364 -0.968 2.326", "H 0.390 1.700 2.000", "H 0.488 0.763 3.214"], "saddle 2": ["O -0.182 -0.254 -1.046", "Si -0.095 0.425 0.522", "Si 2.016 0.677 1.525", "Si -0.753 -1.621 1.596", "Si 0.644 2.827 -0.739", "O -1.427 1.272 1.126", "O 0.762 -2.770 -1.829", "O -2.637 -1.341 -1.908", "H 0.084 0.364 -1.748", "H 3.075 0.511 0.489", "H 2.172 2.042 2.106", "H 2.336 -0.292 2.621", "H -2.037 -2.256 1.151", "H -0.903 -1.425 3.073", "H 0.281 -2.694 1.457", "H 2.113 3.176 -0.796", "H 0.084 4.045 -0.032", "H 0.223 3.109 -2.168", "H -1.425 2.222 0.926", "H 0.433 -1.894 -1.530", "H -0.042 -3.272 -2.028", "H -1.788 -0.960 -1.596", "H -2.936 -1.891 -1.169"], "intermediate 2": ["O 0.500 -1.275 -1.238", "Si -0.523 -0.561 -0.145", "Si -2.420 0.083 -1.380", "Si -1.007 -2.064 1.600", "Si -0.305 3.375 -1.194", "O 0.184 0.743 0.603", "O 2.697 0.181 1.557", "O 2.796 -2.063 -0.020", "H 1.348 -1.634 -0.863", "H -2.071 0.792 -2.640", "H -3.305 0.960 -0.567", "H -3.204 -1.130 -1.748", "H 0.223 -2.390 2.375", "H -2.002 -1.486 2.544", "H -1.565 -3.340 1.073", "H -1.739 3.868 -1.360", "H 0.347 4.729 -0.934", "H 0.041 3.265 -2.675", "H 0.090 1.633 0.078", "H 2.629 0.023 2.511", "H 1.791 0.461 1.279", "H 2.843 -1.314 0.626", "H 2.651 -2.854 0.521"], "saddle 3": ["O 0.453 -1.519 -0.981", "Si -0.560 -0.608 -0.022", "Si -2.407 -0.122 -1.408", "Si -1.182 -1.880 1.861", "Si -0.215 3.131 -1.390", "O 0.150 0.759 0.534", "O 2.642 0.396 1.502", "O 2.771 -2.086 0.349", "H 1.297 -1.811 -0.548", "H -3.353 0.805 -0.728", "H -3.159 -1.371 -1.721", "H -2.013 0.494 -2.705", "H 0.009 -2.212 2.694", "H -2.139 -1.135 2.726", "H -1.833 -3.167 1.484", "H 0.238 2.900 -2.817", "H -1.636 3.601 -1.627", "H 0.467 4.452 -1.096", "H 0.035 1.707 -0.194", "H 3.233 1.028 1.066", "H 1.733 0.606 1.152", "H 2.647 -2.749 1.045", "H 2.823 -1.218 0.825"], "the products' complex": ["O -0.606 -1.550 -2.547", "Si -0.224 -0.494 -1.285", "Si -2.345 0.466 -0.851", "Si 1.223 1.146 -2.199", "Si 0.032 1.134 2.485", "O 0.444 -1.205 -0.020", "O 2.987 -0.850 0.519", "O -0.994 -2.634 1.646", "H 0.134 -2.038 -2.942", "H -3.211 -0.419 -0.020", "H -3.089 0.749 -2.113", "H -2.224 1.763 -0.127", "H 1.704 2.121 -1.180", "H 2.433 0.530 -2.819", "H 0.552 1.941 -3.271", "H 1.126 0.220 2.888", "H -0.172 2.138 3.563", "H -1.227 0.374 2.303", "H 0.392 1.841 1.236", "H 3.017 -0.200 1.235", "H 2.005 -0.970 0.324", "H -0.453 -2.070 1.009", "H -1.504 -1.995 2.164"]}, "run_times": ["search by a learned potential (OrbMol-v2) plus a model of solvation, 4 runs (8 to 23 atoms): 21 to 1,158 s each on 16 vCPUs (AMD EPYC).", "convergence of saddles, with the descents to their ends, by B3LYP-D4 in C-PCM water, in PySCF, 5 runs (23 atoms): 112 to 794 s each on 8 vCPUs (AMD EPYC, Intel Xeon).", "relaxation of the lowest candidates by B3LYP-D4 in C-PCM water, in PySCF, 4 runs (23 atoms): 282 to 389 s each on 8 vCPUs (AMD EPYC).", "vibrations by B3LYP-D4 in C-PCM water, in PySCF, 8 runs (15 to 23 atoms): 125 to 876 s each on 16 vCPUs (AMD EPYC, Intel Xeon).", "def2-TZVPD single points in PySCF, in four functionals in SMD water, and in ωB97M-V also in C-PCM and a vacuum, 14 runs (3 to 23 atoms): 18 to 976 s each on 4 vCPUs (AMD EPYC, Intel Xeon).", "relaxation of the lowest candidates by B3LYP-D4 in C-PCM water, in PySCF, 5 runs (3 to 15 atoms): 15 to 83 s each on 4 vCPUs (AMD EPYC).", "vibrations by B3LYP-D4 in C-PCM water, in PySCF, 4 runs (3 to 13 atoms): 7 to 368 s each on 4 vCPUs (AMD EPYC).", "search by a learned potential (OrbMol-v2) plus a model of solvation, 2 runs (3 to 5 atoms): 10 to 16 s each on 4 vCPUs (AMD EPYC)."]}